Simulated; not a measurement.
{"formula": "ScCo2AlC", "space_group": "Cmcm", "property": "orbital make-up of the electronic states", "method": {"name": "r²SCAN, with Löwdin's projections of the states", "program": "our DFT code", "known_error": "In our tests on 61 crystals, our DFT code and VASP agreed within 0.05 eV on a centre and 1 point on a share nine times in ten, but another choice of orbitals often changes a share by 10 to 60% of itself, and typically moves a centre by 0.1 eV, or by 0.3 for an early metal's d and 0.7 for a metal's p."}, "notes": ["Our DFT code projects the states on free atoms' orbitals, made orthogonal by Löwdin's method, and our own script averages over energy, so counts and shares are approximate.", "A shell's centre is the mean energy of the middle 80% of its filled states, over all its element's atoms, and its marks are the means around their 10% and 90% points. Its count includes its share of the bonds, so a formally empty shell has one too.", "Energies are from the Fermi level, and states are counted down to −12 eV, or −17 for Sc 3d, Al 3p and C 2p. A shell may have gaps between its marks, so its centre is a mean and needn't be a level. Weight in a distant band can pull a mark far out, and the centre too.", "Densities of states are of both spins, and are converged to about 5%, except beside narrow peaks and in dips. Those at the Fermi level are averaged over about 0.1 eV, so beside a steep edge they take in its tail.", "The rest of the states lies in shells that aren't named, such as most elements' outer s, or in no orbital, as between the atoms. Most metals' empty p shells aren't projected on, so their neighbours' counts and shares take in part of that weight.", "The d shell of Sc is wide enough to take in part of the neighbours' states, so its weight in the filled states and at the Fermi level can be too high.", "The remaining notes are on the crystal's structure and ground state.", "r²SCAN puts the magnetic metals Cr, Fe and Co too low in energy beside many of their compounds, so one that has been made can seem unstable, most of all where that element is among its competing phases."], "structure": {"cell": {"a": 3.581, "b": 10.425, "c": 6.715}, "sites": [["Sc", "4c", 0, 0.4555, 0.25], ["Co", "8f", 0, 0.1602, 0.0568], ["Al", "4c", 0, 0.7332, 0.25], ["C", "4a", 0, 0, 0]], "relaxed_in": "r²SCAN", "starting_structure": "a calculated one from the Alexandria database"}, "values": {"filled_shells": {"Sc 3d": {"electrons_per_atom": 1.8, "centre_eV": -2.49, "lower_mark_eV": null, "upper_mark_eV": -0.4}, "Co 3d": {"electrons_per_atom": 7.9, "centre_eV": -2.05, "lower_mark_eV": -4.3, "upper_mark_eV": -0.6}, "Al 3p": {"electrons_per_atom": 2.4, "centre_eV": -3.0, "lower_mark_eV": -6.0, "upper_mark_eV": -0.9}, "C 2p": {"electrons_per_atom": 3.3, "centre_eV": -4.21, "lower_mark_eV": -5.5, "upper_mark_eV": -1.8}}, "states_at_the_fermi_level_per_eV_per_atom": 0.56, "mean_states_per_eV_per_atom_in_ranges_from_the_fermi_level": {"−1.5 to 0 eV": 1.03, "−0.3 to 0 eV": 0.59, "0 to 0.3 eV": 0.47, "0 to 1.5 eV": 0.54}, "shares_at_the_fermi_level_percent": {"Co 3d": 56, "Sc 3d": 19, "C 2p": 10, "Al 3p": 8, "the rest": 7}, "states_at_the_fermi_level_per_eV_per_atom_of_its_element": {"Sc 3d": 0.53, "Co 3d": 0.78, "Al 3p": 0.23, "C 2p": 0.27}}, "ground_state": {"method": "r²SCAN", "program": "our DFT code", "energy_above_hull_meV_per_atom": 170, "magnetic_order": "none"}, "notes_on_the_results": {"notes": ["Part of Sc 3d lies far down, among the s bands, which pull its lower mark down to −7.3 eV, so that isn't given as a value.", "Within 1.5 eV of the Fermi level the density of states, per eV and atom and averaged over about 0.1 eV, is highest (1.63) at −1.10 eV. It stays above half of that from −1.58 to −0.43 eV, which reaches beyond those 1.5 eV. Within 1.5 eV of the Fermi level it is lowest (0.29) at +0.45 eV."]}, "run_times": {"this_property": ["Our DFT code, r²SCAN single point with density of states (10 atoms, 726 k-points, 3,610-point k-mesh for the density of states): 57 s on 16 vCPUs (Intel Xeon)."]}}